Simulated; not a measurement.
{"formula": "Cs2Tm2US6", "space_group": "C2/m", "property": "Bader charges", "method": {"name": "r²SCAN+rVV10, with Bader's analysis of the density", "program": "our DFT code", "known_error": "In our tests on ten compounds of lanthanides with 4f in the core, our DFT code's charge on the lanthanide was 0.03 to 0.08 e higher than VASP's, and no other element's differed by more."}, "notes": ["A Bader charge is not an oxidation state: in a salt it's usually smaller, and in an alloy it also counts how the atoms share the space.", "Our own script averages the atoms' charges, and gives any maximum of the density on a bond between two like atoms of a non-metal or metalloid to those atoms.", "The values leave out spin–orbit coupling.", "The remaining notes are on the crystal's structure and ground state.", "Tm is calculated as trivalent, with its 4f electrons held in the core, so their moment and levels are left out. Its PAW file is pslibrary's, regenerated with an added f projector that was set by agreement with VASP.", "Tm's empty 4f level may really lie below the conduction band, and narrow the gap.", "A partly filled 5f shell has several states in r²SCAN, and a calculation can end in one that is up to 0.1 eV per atom above the lowest, with another gap and another ranking of the magnetic orders.", "The ground state's moments on uranium are the spins alone, without the orbital moments that spin–orbit coupling brings. The real moments on uranium, and their order, may be quite different, or they may vanish.", "r²SCAN puts the filled 5f levels of uranium too high and the empty ones too low, so the real gap may be much wider than r²SCAN's.", "With spin–orbit coupling a gap in r²SCAN+rVV10 is usually too narrow, so it needn't be nearer the real one than the gap without.", "The ground state's values with spin–orbit coupling are our DFT code's without it, plus the changes that VASP finds in r²SCAN, since our DFT code can't add it with our PAW files that hold 4f electrons in the core.", "r²SCAN+rVV10 can choose the wrong magnetic order, or give one to a crystal that really has none."], "caution": "The crystal's structure or ground state is in some doubt; see the notes after the results.", "values": {"mean_charges_e": {"Cs": 0.82, "Tm": 1.98, "U": 2.14, "S": -1.29}, "mean_basin_volumes_Å3": {"Cs": 37.1, "Tm": 14.5, "U": 19.6, "S": 32.5}}, "structure": {"cell": {"a": 6.865, "b": 11.95, "c": 8.483, "beta": 105.93}, "sites": [["Cs", "4g", 0, 0.1674, 0], ["Tm", "4h", 0, 0.3332, 0.5], ["U", "2c", 0, 0, 0.5], ["S", "4i", 0.2744, 0, 0.3228], ["S", "8j", 0.2266, 0.1678, 0.6774]], "relaxed_in": "r²SCAN+rVV10", "starting_structure": "a calculated one from the Alexandria database"}, "ground_state": {"method": "r²SCAN+rVV10", "program": "our DFT code", "energy_above_hull_meV_per_atom": 0, "magnetic_order_without_4f_moments": "antiferromagnetic"}, "notes_on_the_results": {"notes": ["The basins leave out 5% of the cell, where the density is under 0.001 electrons per bohr³.", "The remaining notes are on the crystal's structure and ground state.", "In its magnetic order, a distortion strains the crystal by up to 0.3%, which is averaged out in the structure that is given.", "The ground state's band edges weren't searched for again with spin–orbit coupling, so its gap with that may be too wide."]}, "run_times": {"this_property": ["Our DFT code, r²SCAN+rVV10 single point with Bader charges (22 atoms, 64 k-points, spin-polarised): 14 min on 16 vCPUs (Intel Xeon)."]}}